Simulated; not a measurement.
{"formula": "C3H7NO2S", "space_group": "P2_12_12_1", "property": "effective masses", "method": {"name": "r²SCAN+rVV10 without spin–orbit coupling or phonons, as the bare bands' conductivity masses, averaged over each edge's carriers at 300 K", "program": "The DFT code and BoltzTraP2 26.3.1"}, "notes": ["A carrier's mass is the harmonic mean over directions.", "The distance to the next band is the least at one k-point, among the states within 0.1 eV of the edge.", "Coordinates of k are in the reciprocal axes of the conventional cell.", "The remaining notes are on the crystal's structure and ground state.", "In a crystal of molecules, the gap in r²SCAN+rVV10 was typically 35 to 45% narrower than by G₀W₀ in our tests."], "caution": "Some of these results are doubtful; see the notes after them.", "structure": {"cell": {"a": 5.388, "b": 8.068, "c": 11.86}, "sites": [["C", "4a", 0.109, 0.1153, 0.1808], ["C", "4a", 0.1733, 0.5957, 0.3227], ["C", "4a", 0.2489, 0.4376, 0.3837], ["H", "4a", 0.0146, 0.2642, 0.8697], ["H", "4a", 0.0505, 0.5626, 0.8965], ["H", "4a", 0.1002, 0.8306, 0.0143], ["H", "4a", 0.2043, 0.3305, 0.3318], ["H", "4a", 0.2436, 0.5882, 0.2365], ["H", "4a", 0.2333, 0.85, 0.3359], ["H", "4a", 0.2504, 0.7508, 0.4606], ["O", "4a", 0.2015, 0.2291, 0.121], ["O", "4a", 0.2278, 0.0169, 0.2415], ["N", "4a", 0.2095, 0.2578, 0.876], ["S", "4a", 0.1052, 0.4115, 0.522]], "relaxed_in": "r²SCAN+rVV10", "starting_structure": "a measured one from the Crystallography Open Database"}, "values": {"electron_mass_mₑ": 2.4, "electron_masses_by_direction_mₑ": {"along c": 1.5, "along b": 3.4, "along a": 3.5}, "electron_density_of_states_mass_mₑ": 4.8, "effective_density_of_conduction_states_at_300_K_per_cm3": 2.7e+20, "conduction_bottom_at": "near k = (0.24, 0.02, 0)", "distance_to_the_next_conduction_band_eV": 0.0, "hole_mass_mₑ": 12, "hole_masses_by_direction_mₑ": {"along a": 7.2, "along c": 18, "along b": 18}, "hole_density_of_states_mass_mₑ": 16, "effective_density_of_valence_states_at_300_K_per_cm3": 1.6e+21, "valence_top_at": "near k = (0.41, 0.23, 0.04)", "distance_to_the_next_valence_band_eV": 0.0}, "ground_state": {"method": "r²SCAN+rVV10", "program": "dft", "energy_above_hull_meV_per_atom": 119, "magnetic_order": "none"}, "notes_on_the_results": {"on_the_method": {"known_error": "We have no test on crystals of molecules or on bands as narrow as its holes', whose masses depend strongly on the functional, and whose real carriers often hop as small polarons."}}, "run_times": {"this_property": ["r²SCAN+rVV10 single point with band energies, 7 runs (56 atoms, 24 k-points): from 10 s (bands at 2 k-points) to 1.7 min (bands at 320 k-points) on 16 vCPUs (AMD EPYC), summing to 5.8 min.", "BoltzTraP2, band interpolation and Boltzmann transport (56 atoms, 13 bands, 521 irreducible k-points): 12 s on 4 vCPUs (AMD EPYC).", "Together these used 93 vCPU-minutes."]}}